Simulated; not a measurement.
{"step": "Al(CH3)(Cp)* → Al(CH3)* + (Cp)*", "abbreviations": {"Cp": "cyclopentadienyl, C5H5"}, "face": "RuAl(110)", "about": "Part of a network of reactions for the thermal atomic layer deposition of RuAl on itself. The slab was cut from the crystal at rev-vdW-DF2's lattice (a = 2.993 Å), and is 6.3 Å thick, with its lowest 50% of atoms held and Al and Ru outermost. In rev-vdW-DF2 its surface energy is 42% above that of the lowest face that was tried, (100), at chemical potentials midway between those of the film's equilibria with its two neighbouring solids. In rev-vdW-DF2's tests of this slab with Cl, CO and an adatom, a finer k-mesh than the energies' moved an energy of adsorption by up to 0.007 eV (0.4%), a wider cell (where the site was the same) by 0.01 eV (0.6%), and more held layers by 0.05 eV (2.7%), where the percentages are of those energies' mean size. The clean slab has no moment in rev-vdW-DF2, but r²SCAN+rVV10 has a magnetic state that is 1 meV an atom lower, which isn't used.", "method": "Plane-wave PAW DFT in our DFT code. rev-vdW-DF2 made the structures and vibrations, from starts that learned potentials proposed, and r²SCAN+rVV10, optB88-vdW and RPBE are single points on those structures. optB88-vdW is close kin to rev-vdW-DF2, so their agreement shows little, and RPBE has no dispersion, so it binds large fragments too weakly. A star marks what is adsorbed. Each fragment is alone in its cell on a clean face, where a film that grows is crowded and rough. Energies are electronic, with no zero-point energy unless they say so. The slab is Al32Ru32, with its lowest 32 atoms held, in a cell of 1.01 nm² by 25 Å, with a dipole correction. Its k-mesh is 2×2 shifted for structures and 3×3 for energies, which are extrapolated from a Gaussian smearing of 0.2 eV. Each energy had a search for lower electronic states. rev-vdW-DF2's also tested for a magnet, and the other methods have spin only where it found one. Wavenumbers are with the slab held still, so by the reduced mass the stretch of a bond to one of its atoms is too low, by up to about half where that atom is much the lighter. Reactants and products are each at their lowest found, and apart, from runs that aren't among those timed here. Atoms count as bonded within 1.22 times the sum of their covalent radii plus 0.1 Å, and hollows of different stacking aren't told apart.", "search": "The learned potential PET-MAD began 32 scans, and refined the lowest, which it also tried at 24 other places. Another learned potential climbed from 32 copies of the lowest tops. DFT tried 2 of the lowest paths, and a lower one may exist. Moves between sites and conformers are taken to be faster than the step. One calculator jumped between all these structures, which is the likely cause of any warning on its trajectory's energy.", "known_errors": ["Against 15 barriers of small molecules on Ru, Rh, Ir and NiAl, derived from measurements (three are those of functionals that match molecular beams, one of them RPBE), the mean absolute error was 0.41 eV (46% of the mean size) in rev-vdW-DF2, 0.50 (55%) in r²SCAN+rVV10, 0.35 (39%) in optB88-vdW and 0.16 (18%) in RPBE. On average rev-vdW-DF2 put the 7 from the gas 0.56 eV (77%) too low, the 5 splittings on the surface 0.29 eV (31%) too low and the 3 recombinations 0.28 eV (22%) too high. In rev-vdW-DF2, 29 differences between them of over 0.2 eV (0.87 on average) were 58% off, and 86% had the right sign. So rev-vdW-DF2 missed our pass mark (0.2 eV and 25%, with differences under 50% off and 85% right in sign). RPBE met it. Trends between faces are barely tested. No measured case had a halogen, a precursor or a large ligand, or was on Mo or a silicide.", "In all 26 whole reactions that were checked against tabulated enthalpies (of metal halides, carbonyls and RuO₄), all four methods put the way from the gaseous precursor to the film too far uphill, by a mean 1.6 to 1.9 eV a molecule (47% to 57% of the mean size). Their spread doesn't show this error, and how it's shared among the steps is unknown.", "A random 162 steps were searched again on PET-MAD alone, about three times as hard and from another seed. In rev-vdW-DF2 its top was over 0.1 eV lower (about 14% of a typical barrier) in 24, and that much higher in 11. Only 10 of the lower ones were converged saddles that lead to the products, and those were at most 0.5 eV lower.", "As a test of the program alone, VASP made r²SCAN+rVV10 single points on the same structures for 1099 steps of smaller fragments without spin. Its barriers differed from our DFT code's by a mean 0.004 eV (0.6% of their mean size), and by at most 0.03."], "outcome": "The top is a saddle that was converged on DFT's forces, with a negative curvature along its mode. DFT relaxations from its two sides gave the structures before and after it. Those could stop at 0.05 eV/Å, so either may be a shelf and no true minimum.", "top_above_the_reactants_eV": {"rev-vdW-DF2": 0.11, "r²SCAN+rVV10": 0.12, "optB88-vdW": 0.1, "RPBE": 0.09, "range": "0.03 eV, 29% of their mean size (0.02 eV without RPBE)"}, "reaction_energy_eV": {"rev-vdW-DF2": -0.39, "r²SCAN+rVV10": -0.53, "optB88-vdW": -0.35, "RPBE": -0.51, "range": "0.18 eV, 40% of their mean size (0.18 eV without RPBE)", "signs": "agree"}, "rates": {"about": "By transition-state theory, at kT/h over the highest in free energy of the top and the two sides, with no tunnelling, diffusion or count of equivalent paths. Where two fragments meet, a constant is per site, and is to be multiplied by both coverages. The adsorbate's atoms vibrate harmonically on a rigid slab, with imaginary modes and those under 50 cm⁻¹ raised to that, which understates the entropy of what is loosely bound.", "°C": [200, 300, 400], "forward": {"rev-vdW-DF2_zero_point_change_to_the_top_eV": -0.02, "rev-vdW-DF2_prefactor_over_the_top_at_300_°C_per_s": "9.0e+12", "log10_rate_constant_per_s": {"rev-vdW-DF2": [12.0, 12.2, 12.3], "r²SCAN+rVV10": [11.8, 12.0, 12.2], "optB88-vdW": [12.0, 12.2, 12.3], "RPBE": [12.2, 12.3, 12.5], "range": [0.4, 0.3, 0.3], "range_without_RPBE": [0.2, 0.2, 0.1]}}, "backward": {"rev-vdW-DF2_zero_point_change_to_the_top_eV": -0.02, "rev-vdW-DF2_prefactor_over_the_top_at_300_°C_per_s": "1.8e+12", "log10_rate_constant_per_s": {"rev-vdW-DF2": [7.2, 8.1, 8.7], "r²SCAN+rVV10": [5.5, 6.7, 7.6], "optB88-vdW": [7.7, 8.5, 9.1], "RPBE": [6.1, 7.2, 8.0], "range": [2.2, 1.8, 1.5], "range_without_RPBE": [2.2, 1.8, 1.5]}}}, "in_rev-vdW-DF2": {"apart": {"Al(CH3)(Cp)*": "Al to 2 Al and 2 Ru; C to 1 Ru (×4); C to 1 Al", "Al(CH3)*": "Al to 2 Al and 2 Ru", "(Cp)*": "C to 1 Al and 1 Ru (×2); C to 1 Ru (×3)"}, "along_the_path": {"before": {"eV_against_the_top_on_the_structures_mesh": -0.09, "parting_Al1–C8_Å": 2.23, "bonded": "Al to 2 Al and 2 Ru; C to 1 Ru (×4); C to 1 Al"}, "top": {"eV_against_the_top_on_the_structures_mesh": 0.0, "parting_Al1–C8_Å": 2.73, "bonded": "Al to 2 Al and 2 Ru; C to 1 Ru (×4); C to 1 Al"}, "after": {"eV_against_the_top_on_the_structures_mesh": -0.52, "parting_Al1–C8_Å": 3.47, "bonded": "Al to 2 Al and 2 Ru; C to 1 Ru (×4); C to 1 Al and 1 Ru"}}, "at_the_top": {"bonds_to_the_slab_Å": {"Al1–Ru(s)": [2.48, 2.48], "Al1–Al(s)": [2.72, 2.84], "C6–Ru(s)": [2.27], "C8–Al(s)": [2.3], "C10–Ru(s)": [2.27], "C12–Ru(s)": [2.27], "C14–Ru(s)": [2.27]}, "own_bonds_Å": {"Al1–C2": 1.97, "C6–C8": 1.48, "C8–C10": 1.48, "C10–C12": 1.43, "C6–C14": 1.43, "C12–C14": 1.49}, "bader_charge_e": 0.27, "bader_charges_e": {"Al1": 1.78, "C2": -0.71, "C6": -0.12, "C8": -0.42, "C10": -0.12, "C12": -0.17, "C14": -0.17}, "work_function_eV": {"clean": 4.91, "with_it": 4.38}, "d_band_centre_of_the_bonded_atoms_when_clean_eV": -0.83, "largest_move_of_a_slab_atom_Å": 0.13, "wavenumbers_cm-1": "121i 72 95 97 124 130 138 177 222 247 300 300 509 550 612 616 624 703 735 756 757 766 865 889 928 931 974 1022 1036 1161 1206 1234 1281 1330 1354 1394 1399 2925 2979 3002 3007 3071 3081 3099 3102", "structure_Å": "Al1 0.00 0.00 1.86; C2 -0.38 0.27 3.78; H3 -1.28 0.90 3.86; H4 0.44 0.78 4.30; H5 -0.59 -0.68 4.30; C6 2.23 -3.03 2.23; H7 1.45 -3.64 2.68; C8 2.20 -1.56 2.32; H9 1.59 -1.12 3.12; C10 3.60 -1.09 2.23; H11 3.92 -0.15 2.68; C12 4.46 -2.24 2.13; H13 5.47 -2.26 2.53; C14 3.60 -3.45 2.13; H15 3.95 -4.40 2.53; Al(s) -1.72 1.21 -0.05; Al(s) 1.70 -1.20 0.10; Ru(s) -0.95 -1.28 -0.03; Ru(s) 0.89 1.33 -0.03; Ru(s) 2.63 -3.70 0.09; Ru(s) 4.36 -1.24 0.09"}}, "doubts": ["Some of these results are doubtful; see the notes after them."], "notes_on_the_results": {"doubts": ["Al(CH3)(Cp)* has a ring that lies on the slab, and holds its Al by only one carbon, so it's well on the way to splitting."]}, "run_times": ["a search for a fragment's poses with the learned potential PET-MAD (79 atoms): 609 s on 16 vCPUs (AMD EPYC).", "a search for a step's saddles with the learned potential PET-MAD (79 atoms): 828 s on 16 vCPUs (AMD EPYC).", "rev-vdW-DF2 search for a saddle and its ends in our DFT code, with the learned potential PET-MAD choosing the steps, 2 runs (79 atoms): 259 to 463 s each on 16 vCPUs (AMD EPYC).", "rev-vdW-DF2 relaxation of a slab in our DFT code (64 atoms): 22 s on 16 vCPUs (AMD EPYC).", "rev-vdW-DF2 single point on a slab in our DFT code, with a search for lower electronic states, 3 runs (64 to 79 atoms): 15 to 615 s each on 16 vCPUs (AMD EPYC, Intel Xeon).", "r²SCAN+rVV10 single point on a slab in our DFT code, with a search for lower electronic states, 2 runs (64 to 79 atoms): 198 to 202 s each on 16 vCPUs (Intel Xeon).", "optB88-vdW single point on a slab in our DFT code, with a search for lower electronic states, 2 runs (64 to 79 atoms): 29 to 48 s each on 16 vCPUs (AMD EPYC).", "RPBE single point on a slab in our DFT code, with a search for lower electronic states, 2 runs (64 to 79 atoms): 24 to 68 s each on 16 vCPUs (AMD EPYC, Intel Xeon).", "searches for saddles and their ends with a learned potential, and not DFT (79 atoms): 32 s on one shared H100.", "rev-vdW-DF2 force constants of an adsorbate by finite differences in our DFT code, 3 runs (79 atoms): 336 to 593 s each on 16 vCPUs (AMD EPYC, Intel Xeon)."]}